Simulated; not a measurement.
{"formula": "AgCuO2", "space_group": "C2/m", "property": "point defect", "of": {"defect": "F on O's site"}, "method": {"name": "r²SCAN supercell at one k-point, searched from several starting structures in PBEsol, corrected for its size, and set against HSE06's band edges", "program": "VASP 6.6.1, with our DFT code for the band edges and the permittivity, and pydefect 0.10.1 for the correction", "known_error": "Twenty donors' levels were 0.15 eV from measured ones on average, but the seven deeper than 0.1 eV were 0.4 off and the worst 1.4; formation energies were 0.5 eV off for Schottky and Frenkel pairs, nearly all in halides, and a like calculation of neutral oxygen vacancies was 0.8 eV off; those tests had no host whose gap r²SCAN closes."}, "notes": ["Charges from +3 to −1 were calculated, in a supercell of 80 atoms whose images lie 10.2 Å apart. There, at one mean-value k-point, away from Γ, VASP relaxed 15 defect structures with PBEsol, and then, with r²SCAN, the best at each charge that the defect held. A relaxation stops, often at its first step in the second functional, once it is predicted to gain under 4 meV more in the first or 8 meV in the second, and that gain is counted. One that runs out of steps may have up to 50 meV left. The size correction (after Kumagai and Oba) uses a static permittivity of 6 to 22 by axis, from our DFT code's perturbation theory with r²SCAN. That functional gives this crystal next to no gap, so the permittivity is a rough one, from a coarse k-mesh that avoids the points of high symmetry, and with the response to a field in HSE06.", "The remaining notes are on the crystal's structure and ground state.", "A real form can lie above another if it is made at high pressure or temperature. DFT can also misrank two forms, as r²SCAN puts rutile above anatase, and hcp Co above bcc.", "r²SCAN binds monovalent Cu in oxides too weakly against divalent Cu and the metal, by about 0.1 eV for each Cu atom in our test against measurement. So it makes Cu₂O unstable against CuO and Cu, though the real one is stable."], "caution": "Some of these results are doubtful; see the notes after them.", "structure": {"cell": {"a": 6.18, "b": 2.781, "c": 5.909, "beta": 108.84}, "sites": [["Ag", "2a", 0, 0, 0], ["Cu", "2d", 0, 0.5, 0.5], ["O", "4i", 0.1324, 0, 0.7047]], "relaxed_in": "r²SCAN", "starting_structure": "a measured one from the Crystallography Open Database"}, "values": {"host_band_gap_eV": 0.89, "stable_charges": [1, 0], "transition_levels": [{"charges": "+1/0", "above_valence_band_eV": 0.49, "below_conduction_band_eV": 0.4}], "formation_energy_with_fermi_level_at_valence_band_top_eV": {"+1": 0.36, "0": 0.85, "-1": 2.21}, "formation_energy_with_fermi_level_in_mid_gap_eV": 0.81, "growth_for_these_energies": {"chemical_potentials_from_elements_at_0_K_eV": {"F": -2.42, "O": -0.33}, "in_equilibrium_with": ["solid CuO from the Materials Project", "solid Ag₂F from the Materials Project", "solid Ag₂Cu₂O₃ from the Materials Project"]}, "unpaired_electrons": {"+1": 0, "0": 1}, "capture_of_a_carrier": {"charge_before": 0, "captures": "hole", "zero_phonon_line_eV": 0.49, "relaxation_energy_eV": 0.09, "mean_phonon_energy_meV": null, "huang_rhys_factor": null, "classical_barrier_to_nonradiative_capture_eV": null, "emission_peak_if_radiative_eV": 0.4, "emission_width_at_300_K_eV": 0.16}}, "ground_state": {"method": "r²SCAN", "program": "our DFT code", "energy_above_hull_meV_per_atom": 28, "magnetic_order": "none"}, "notes_on_the_results": {"notes": ["Aligned by the mean electrostatic potential, HSE06's valence-band top lies 0.77 eV below r²SCAN's, and its conduction-band bottom 0.18 eV above r²SCAN's, whose bands overlap by 0.06 eV with the supercell's settings. Since its bands meet or nearly do, r²SCAN's edges needn't be the same states as HSE06's, so whatever rests on them is rough. Unless it is said below, a deep level stays put while those edges move, so its depth changes by that edge's shift.", "No negative state was found to be stable in the gap (though the crossing (0/−1) lies only 0.47 eV inside the conduction band).", "At a charge of +1, it has 2 Cu at 1.96 Å and 1 Ag at 2.31 Å, where O had 2 Cu at 1.85 Å and 1 Ag at 2.15 Å. At a charge of 0, with one unpaired electron and 57% of the atoms' spin on two Cu, it has 2 Cu at 1.97 Å and 1 Ag at 2.28 Å, where O had 2 Cu at 1.85 Å and 1 Ag at 2.15 Å.", "By these energies the crystal can't form from O₂ at 1000 K and 1 bar (−1.10 eV for O), so the growth that needs the least of that gas is taken, whether or not it is the best.", "At a charge of 0 the defect can capture a hole from the valence-band top, which frees 0.49 eV. The atoms then move, by 1.0 amu^½ Å in mass-weighted distance, and give 0.09 eV to phonons, so the emission peaks at 0.40 eV. Of that relaxation, 0.05 eV is the correction for the cell's size, mostly for the ions' polarisation beyond it. The motion and its forces are only those within the cell. They relax too little within the cell for the phonons' energy to be told from noise, but by a classical estimate the band is 0.16 eV wide at half its height at 300 K. As it came, that energy is 44 meV, for a Huang–Rhys factor of 1.9, which is only for information. The two states' parabolas cross 0.47 eV up, which is the classical barrier to capture without light. Any error in HSE06's gap passes into these energies. With so little relaxation the barrier can't be told from noise either. In our tests in GaN, this method's emission peaks were 0.15 to 0.9 eV too low.", "At a charge of −1 the extra electrons spread widely from each of the search's usual starting structures that settled in PBEsol, whose conduction band lies too low. So four distorted starting structures were relaxed again at a k-point where that band lies 0.12 eV higher. None gave a settled structure with those electrons localised in the gap. A DX centre isn't ruled out.", "At a charge of −1, where it isn't stable, the last carriers may be the band's own, which only so small a cell holds near the defect. The level (+1/0) lies inside r²SCAN's own valence band, and would leave the gap if it moved with that edge to HSE06's. Only the nearest neighbours are listed, so longer bonds may be left out.", "The remaining notes are on the crystal's structure and ground state.", "The crystal lies 28 meV per atom above another structure of this formula, in space group P6_3/mmc.", "The ground state's bands, in r²SCAN, touch or overlap only slightly, and that functional can close a real gap."]}, "run_times": {"this_property": ["Our DFT code, r²SCAN single point (4 atoms, 192 k-points): 5 s on 4 vCPUs (AMD EPYC).", "Our DFT code, r²SCAN single point (4 atoms, 4,608 k-points): 12 s on 16 vCPUs (AMD EPYC).", "Our DFT code, HSE06 single point with band energies (4 atoms, 300 k-points, bands at 6 k-points): 68 s on 16 vCPUs (AMD EPYC).", "Our DFT code, HSE06 single point (4 atoms, 300 k-points): 33 s on 16 vCPUs (AMD EPYC).", "Our DFT code, r²SCAN single point with band energies (4 atoms, 432 k-points, bands at 4 k-points): 7 s on 4 vCPUs (AMD EPYC).", "Our DFT code, r²SCAN DFPT permittivity and Born charges with their ground state, stopped by an error (4 atoms, 192 k-points): 45 s on 16 vCPUs (AMD EPYC).", "Our DFT code, HSE06 DFPT permittivity and Born charges with their ground state (4 atoms, 192 k-points): 8.1 min on 16 vCPUs (AMD EPYC).", "Our DFT code, r²SCAN DFPT Γ-point phonons with their ground state (4 atoms, 192 k-points): 5.2 min on 4 vCPUs (AMD EPYC).", "pydefect, finite-size charge corrections, 17 runs: 2 to 4 s each on 4 vCPUs (Intel Xeon), summing to 44 s.", "Its runs, timed or not, include those on the perfect crystal, and any on an element, but not those behind its hull of competing phases."]}}